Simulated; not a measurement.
{"formula": "BaSi7P10", "space_group": "P1", "property": "lattice thermal conductivity", "of": {"temperature_K": 600}, "method": {"name": "the phonons' Boltzmann equation with three-phonon, four-phonon and isotope scattering, and wave-like tunnelling between branches, on forces from r²SCAN", "program": "The DFT code, phono3py 4.13 and FourPhonon 1.3, with our own scripts for the force constants", "known_error": "In our test of r²SCAN near 300 K on 44 crystals that are bonded in three dimensions, it lay typically 13% above single crystals' measured values and 50% above polycrystals', and one in ten was off by a factor of 2."}, "notes": ["The crystal is taken as perfectly ordered, and any mixing of its elements on one kind of site, as in a solid solution, would usually lower the conductivity, and greatly if their masses differ widely.", "The conductivity is a mean over directions, for the perfect lattice as it is at 0 K, whether or not that survives to this temperature.", "The force constants were fitted to the forces in 296 randomly displaced supercells, with Born charges found by perturbation theory with r²SCAN.", "The strongest bonds set the cubic forces' share, which says little of a loosely held atom.", "The carriers' medians are weighted by the heat that each mode carries, and that of the free path needn't be the product of the other two. These medians follow whichever modes still carry the heat, so more scattering can raise them.", "Branches are counted from the lowest at each wavevector.", "The phonons' mesh has 441 wavevectors, and a listed mode's share of the heat is that of all its equivalent wavevectors together. The modes nearest Γ also stand for the longer waves that the mesh misses, so their shares, and those of the lowest frequencies, depend on the mesh.", "Tunnelling between branches is in the conductivity, and is left out of the shares of the heat and of the medians.", "The grains' walls are taken to scatter every phonon. The values by axis within one grain have the bulk crystal's tunnelling.", "Wavevectors q are in the reciprocal axes of the conventional cell."], "structure": {"cell": {"a": 6.218, "b": 8.157, "c": 8.203, "alpha": 106.8, "beta": 98.75, "gamma": 105.32}, "sites": [["Ba", "1a", -0.002, 0.0011, 0.0004], ["Si", "1a", 0.0407, 0.825, 0.4482], ["Si", "1a", 0.2354, 0.586, 0.0878], ["Si", "1a", 0.4145, 0.2986, 0.7394], ["Si", "1a", 0.4861, 0.6427, 0.5236], ["Si", "1a", 0.5692, 0.0114, 0.3634], ["Si", "1a", 0.6651, 0.3833, 0.1722], ["Si", "1a", 0.9463, 0.4645, 0.6196], ["P", "1a", 0.1008, 0.3566, 0.8182], ["P", "1a", 0.2087, 0.7265, 0.6459], ["P", "1a", 0.2784, 0.092, 0.4575], ["P", "1a", 0.3527, 0.4327, 0.2535], ["P", "1a", 0.4493, 0.8453, 0.0837], ["P", "1a", 0.5436, 0.1678, 0.9136], ["P", "1a", 0.6659, 0.554, 0.7262], ["P", "1a", 0.7554, 0.9069, 0.5576], ["P", "1a", 0.8352, 0.255, 0.3486], ["P", "1a", 0.9178, 0.6393, 0.1659]], "relaxed_in": "r²SCAN", "starting_structure": "a calculated one from the Open Quantum Materials Database"}, "values": {"conductivity_W_per_m_K": 2.3, "conductivity_by_axis_W_per_m_K": {"a": 2.5, "b": 2.2, "c": 2.2}, "principal_conductivities_W_per_m_K": [2.0, 2.3, 2.6], "isotopically_pure_conductivity_W_per_m_K": 2.3, "conductivity_in_100_nm_grains_W_per_m_K": 1.6, "conductivity_by_axis_within_one_100_nm_grain_W_per_m_K": {"a": 1.9, "b": 1.5, "c": 1.4}, "frequency_below_which_heat_is_carried_in_100_nm_grains_cm-1": {"50%": 87, "90%": 225}, "percent_of_heat_by_the_lowest_three_branches_in_100_nm_grains": 43, "lattice_thermal_diffusivity_mm2_per_s": 1.2, "isochoric_heat_capacity_MJ_per_m3_K": 1.9, "heat_carriers": {"median_free_path_nm": 31, "median_speed_km_per_s": 3.1, "median_lifetime_ps": 9.1, "percent_of_heat_capacity_that_carries_half_the_heat": 0.34}, "frequency_below_which_heat_is_carried_cm-1": {"50%": 45, "90%": 203}, "percent_of_heat_by_frequency_cm-1": {"0 to 25": 15, "25 to 50": 41, "50 to 75": 4, "75 to 100": 13, "100 to 125": 6, "125 to 150": 4, "150 to 175": 3, "175 to 200": 3, "200 to 225": 4, "225 to 250": 2, "over 250": 5}, "percent_of_heat_by_branch": {"1": 28, "2": 19, "3": 13, "4": 5, "5": 6, "6": 6, "7 to 54": 22}, "modes_that_carry_the_most_heat": [{"branch": 1, "at": "q = (0, 0, 1/7)", "equivalent_wavevectors": 2, "frequency_cm-1": 18, "speed_km_per_s": 3.4, "lifetime_ps": 71, "percent_of_heat": 3.6}, {"branch": 1, "at": "q = (0, 1/7, 0)", "equivalent_wavevectors": 2, "frequency_cm-1": 21, "speed_km_per_s": 3.9, "lifetime_ps": 52, "percent_of_heat": 3.5}, {"branch": 1, "at": "q = (1/9, 0, 0)", "equivalent_wavevectors": 2, "frequency_cm-1": 23, "speed_km_per_s": 4.2, "lifetime_ps": 41, "percent_of_heat": 3.3}, {"branch": 1, "at": "q = (1/9, −1/7, 0)", "equivalent_wavevectors": 2, "frequency_cm-1": 25, "speed_km_per_s": 3.8, "lifetime_ps": 45, "percent_of_heat": 2.9}, {"branch": 2, "at": "q = (0, 0, 1/7)", "equivalent_wavevectors": 2, "frequency_cm-1": 25, "speed_km_per_s": 3.9, "lifetime_ps": 43, "percent_of_heat": 2.9}, {"branch": 3, "at": "q = (0, 1/7, 0)", "equivalent_wavevectors": 2, "frequency_cm-1": 40, "speed_km_per_s": 5.8, "lifetime_ps": 19, "percent_of_heat": 2.8}, {"branch": 3, "at": "q = (0, 0, 1/7)", "equivalent_wavevectors": 2, "frequency_cm-1": 39, "speed_km_per_s": 5.8, "lifetime_ps": 17, "percent_of_heat": 2.4}, {"branch": 1, "at": "q = (1/9, 0, −1/7)", "equivalent_wavevectors": 2, "frequency_cm-1": 27, "speed_km_per_s": 4.1, "lifetime_ps": 30, "percent_of_heat": 2.3}], "heat_capacity_weighted_anharmonic_linewidth_percent_of_frequency": 1.5, "cubic_forces_at_classical_thermal_displacements_percent_of_harmonic": 21, "four_phonon_percent_of_heat_carrying_phonons_scattering": 14, "tunnelling_percent_of_conductivity": 12}, "ground_state": {"method": "r²SCAN", "program": "dft", "energy_above_hull_meV_per_atom": 0, "magnetic_order": "none"}, "notes_on_the_results": {"notes": ["The direction of the lowest principal value lies 33° from the normal to a and b.", "The conductivity would be 15% higher without four-phonon scattering, and unchanged in the relaxation-time approximation.", "Our own correction for the longest sound waves, which phono3py's mesh samples poorly, gives 16% of the conductivity.", "Tunnelling isn't calculated again for the mean values without four-phonon scattering, with one isotope of each element and in grains, but is held at 0.28 W/(m K).", "By the fitted force constants, the lowest optical mode at Γ is 64 cm⁻¹, moving the atoms mostly along a, with 75% of its kinetic energy on Ba, 14% on P and 11% on Si; and the lowest mode of the waves that double the cell, at q = (0, 0, 1/2), is 47 cm⁻¹, moving the atoms mostly along a, with 65% of its kinetic energy on Ba, 23% on P and 12% on Si.", "A separate calculation of its harmonic spectrum, by frozen waves, found no imaginary mode at its own wavevectors.", "The remaining notes are on the crystal's structure and ground state.", "At its size, the gap in r²SCAN is typically 20 to 40% too narrow, by our tests, and can be under half the real one."]}, "run_times": {"this_property": ["Drawing of randomly displaced supercells: 6 s on 4 vCPUs (Intel Xeon).", "r²SCAN single point, 272 runs: from 7 s (72 atoms, 4 k-points) to 36 s (72 atoms, 2×2×2 k-mesh) on 16 vCPUs (AMD EPYC), summing to 60 min.", "r²SCAN single point, 28 runs (54 atoms, 4 k-points): 12 to 20 s each on 4 vCPUs (AMD EPYC), summing to 7.8 min.", "r²SCAN DFPT permittivity and Born charges with their ground state (18 atoms, 80 k-points, further k-points of its own for the field's response): 85 s on 16 vCPUs (AMD EPYC).", "phono3py and FourPhonon, phonon Boltzmann transport with three-phonon scattering and randomly sampled four-phonon processes, after a fit of force constants to given forces (18 atoms, 441 three-phonon q-points): 33 min on 32 vCPUs (AMD EPYC).", "Together these used 34 vCPU-hours."]}}